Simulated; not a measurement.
{"formula": "Ba8ZrTi7O24", "space_group": "I4mm", "property": "relaxed structure and formation energy", "method": {"name": "r²SCAN", "program": "dft", "known_error": "On oxides and halides in our tests, it missed measured formation enthalpies by 0.07 eV per atom and volumes by 1% on average. Its competing phases and elements may have used one too. Put on one zero, their energies agreed within 0.13 meV per atom in nine of ten, but about one magnetic run in fifty ended in another state."}, "notes": ["A learned potential took the relaxation's first steps, and DFT finished it. No distortion of lower symmetry was looked for, except any that an order of spins or orbitals brings, so the crystal may be unstable against one.", "The hull is built from a list of measured and predicted phases of these elements, in the same method. Most of those were relaxed by a learned potential and then loosely by DFT, which in a few left the potential's cell as it was.", "In our tests the cohesive energies of 22 transition metals missed by 0.4 eV per atom on average, and a compound carries its elements' errors in proportion.", "A label such as Ba1 counts that element's sites, in the structure's order.", "Our list of phases has no other structure of this formula, so none was compared.", "The gap in r²SCAN is typically 20 to 30% too narrow, by our tests."], "caution": "Some of these results are doubtful; see the notes after them.", "structure": {"cell": {"a": 8.01, "c": 16.438}, "sites": [["Ba", "8c", 0.2455, 0.2455, 0], ["Ba", "8c", 0.2481, 0.2481, 0.2528], ["Zr", "2a", 0, 0, 0.6266], ["Ti", "2a", 0, 0, 0.1312], ["Ti", "2a", 0, 0, 0.3795], ["Ti", "2a", 0, 0, 0.8773], ["Ti", "4b", 0, 0.5, 0.1321], ["Ti", "4b", 0, 0.5, 0.381], ["O", "2a", 0, 0, 0.2433], ["O", "2a", 0, 0, 0.4918], ["O", "2a", 0, 0, 0.7503], ["O", "2a", 0, 0, 0.9914], ["O", "4b", 0, 0.5, 0.2431], ["O", "4b", 0, 0.5, 0.4911], ["O", "8d", 0.2487, 0, 0.1222], ["O", "8d", 0.2489, 0, 0.3712], ["O", "8d", 0.2512, 0, 0.8719], ["O", "8d", 0.2592, 0, 0.6199]], "relaxed_in": "r²SCAN", "before_relaxation": {"source": "an ordered model of a disordered alloy, made by putting other elements into a structure from the Materials Project or the Crystallography Open Database and relaxing it with the learned potential PET-OMat", "space_group": "I4mm", "cell": {"a": 8.062, "c": 16.86}, "sites": [["Ba", "8c", 0.245, 0.245, 0], ["Ba", "8c", 0.2482, 0.2482, 0.2529], ["Zr", "2a", 0, 0, 0.6266], ["Ti", "2a", 0, 0, 0.1326], ["Ti", "2a", 0, 0, 0.3814], ["Ti", "2a", 0, 0, 0.8765], ["Ti", "4b", 0, 0.5, 0.1322], ["Ti", "4b", 0, 0.5, 0.3808], ["O", "2a", 0, 0, 0.2409], ["O", "2a", 0, 0, 0.4906], ["O", "2a", 0, 0, 0.7465], ["O", "2a", 0, 0, 0.9865], ["O", "4b", 0, 0.5, 0.2403], ["O", "4b", 0, 0.5, 0.4881], ["O", "8d", 0.2484, 0, 0.1205], ["O", "8d", 0.2486, 0, 0.37], ["O", "8d", 0.2514, 0, 0.8695], ["O", "8d", 0.2591, 0, 0.6178]]}}, "values": {"formation_energy_eV_per_atom": -3.426, "energy_above_hull_meV_per_atom": 5, "cohesive_energy_eV_per_atom": 6.5, "band_gap_eV": 2.25, "density_g_per_cm3": 6.01, "volume_Å3_per_atom": 13.18, "magnetic_order": "none", "dimensions_of_bonding": 3, "is_polar": true, "nearest_neighbours_Å": {"Ti–O": 1.81, "Zr–O": 2.03, "Ba–O": 2.78}, "neighbours": {"Ba1 and Ba2": "12 O at 2.78 to 2.97 Å [BaO₁₂ cuboctahedron]", "Zr": "6 O (1 at 2.03, 4 at 2.08 and 1 at 2.22 Å) [ZrO₆ octahedron, angles 87 to 93°]", "Ti1, Ti2, Ti4 and Ti5": "6 O (5 at 1.81 to 2.02 and 1 at 2.24 to 2.32 Å) [TiO₆ octahedron, uneven bonds, angles 84 to 96°]", "Ti3": "6 O (1 at 1.88, 4 at 2.01 and 1 at 2.09 Å) [TiO₆ octahedron, uneven bonds]", "O1, O4, O5 and O6": "2 Ti (1 at 1.81 to 1.88 and 1 at 2.24 to 2.32 Å) (180° apart) and 4 Ba at 2.78 to 2.84 Å", "O2 and O10": "1 Ti at 1.85 to 1.94 Å, 1 Zr at 2.08 to 2.22 Å (Ti–O–Zr 171 to 180°) and 4 Ba at 2.84 to 2.97 Å", "O3": "1 Zr at 2.03 Å, 1 Ti at 2.09 Å (Zr–O–Ti 180°) and 4 Ba at 2.85 Å", "O7, O8 and O9": "2 Ti at 2.00 to 2.02 Å (171 to 173° apart) and 4 Ba at 2.78 to 2.94 Å"}, "shortest_distances_of_other_pairs_Å": {"Ba–Ti": 3.44, "Ba–Zr": 3.53, "Ba–Ba": 3.93}, "lowest_mixture_of_other_formulas": [{"formula": "BaTiO3", "space_group": "R3m", "share_of_atoms": 0.875, "formation_energy_eV_per_atom": -3.408, "structure_is_from": "the Materials Project"}, {"formula": "BaZrO3", "space_group": "Pm-3m", "share_of_atoms": 0.125, "formation_energy_eV_per_atom": -3.596, "structure_is_from": "the Materials Project"}], "energy_above_that_mixture_meV_per_atom": 5}, "notes_on_the_results": {"notes": ["Through its 12 O, each Ba shares faces with 6 Ba, 1 Zr and 7 Ti, and corners with 12 Ba. Through its 6 O, Zr shares faces with 8 Ba, and corners with 6 Ti. Through their 6 O, Ti1 and Ti5 each share faces with 8 Ba, and corners with 6 Ti (Ti–O–Ti 171 to 180°). Through their 6 O, Ti2 and Ti3 each share faces with 8 Ba, and corners with 1 Zr and 5 Ti (Ti–O–Ti 172 to 180°). Through its 6 O, Ti4 shares faces with 8 Ba, and corners with 2 Zr and 4 Ti (Ti–O–Ti 171 to 180°).", "The formation energy is relative to bcc Ba, ω-Zr (lower in r²SCAN than its usual form), ω-Ti (lower in r²SCAN than its usual form) and O₂ molecules.", "No moments survive from a start with parallel spins.", "Whether the band gap is direct is left open, since the calculated cell is nearly 8 copies of a smaller one, whose bands it folds together."]}, "run_times": {"relaxation_and_ground_state": ["The learned potential PET-MAD, first guess at the structure, which DFT may not use (40 atoms): 13 s on 4 vCPUs (Intel Xeon).", "r²SCAN single point (40 atoms, 16 k-points, spin-polarised): 38 s on 4 vCPUs (AMD EPYC).", "r²SCAN single point (40 atoms, 75 k-points): 18 s on 16 vCPUs (AMD EPYC).", "r²SCAN relaxation (40 atoms, 16 k-points, 7 steps): 20 s on 16 vCPUs (AMD EPYC).", "r²SCAN single point with band energies (40 atoms, 16 k-points, bands at 37 k-points): 23 s on 16 vCPUs (AMD EPYC).", "r²SCAN single point with band energies (40 atoms, 16 k-points, bands at 3 k-points): 23 s on 4 vCPUs (AMD EPYC).", "Together these used 21 vCPU-minutes."]}}